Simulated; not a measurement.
{"formula": "DyGa2", "space_group": "P6/mmm", "property": "plasma frequency and Fermi velocity", "method": {"name": "r²SCAN", "program": "Our DFT code and BoltzTraP2 26.3.1", "known_error": "In our tests on 28 metals, its plasma frequencies missed the measured ones by 13% in the median and were mostly too high, most of all in the magnets Fe and FeSn, at 1.7 and 2.6 times the measured."}, "notes": ["BoltzTraP2 interpolated the bands from 270 irreducible k-points. The sums over the Fermi surface are at 300 K, without spin–orbit coupling. The plasma frequency is Drude's, unscreened. All electrons are taken to have one mean free path λ, which isn't calculated. Correlations that make electrons heavier are left out.", "The remaining notes are on the crystal's structure and ground state.", "Dy is calculated as trivalent, with its 4f electrons held in the core, so their moment and levels are left out. Its PAW file is pslibrary's, regenerated with an added f projector that was set by agreement with VASP."], "caution": "The crystal's structure or ground state is in some doubt; see the notes after the results.", "values": {"plasma_frequency_eV": 4.9, "rms_fermi_velocity_1e5_m_per_s": 7.25, "resistivity_times_mean_free_path_1e-16_ohm_m2": 15.3, "lowest_plasma_frequency_eV": 4.31, "highest_plasma_frequency_eV": 5.17, "resistivity_times_mean_free_path_along_best_axis_1e-16_ohm_m2": 14.2, "resistivity_times_mean_free_path_along_worst_axis_1e-16_ohm_m2": 18.2}, "structure": {"cell": {"a": 4.169, "c": 4.105}, "sites": [["Dy", "1a", 0, 0, 0], ["Ga", "2d", "1/3", "2/3", 0.5]], "relaxed_in": "r²SCAN", "starting_structure": "a measured one from the Crystallography Open Database"}, "ground_state": {"method": "r²SCAN", "program": "our DFT code", "energy_above_hull_meV_per_atom": 0, "magnetic_order_without_4f_moments": "none"}, "notes_on_the_results": {"notes": ["The plasma frequency is 5.17 eV in the ab plane and 4.31 along c, with a root mean square of 4.90.", "The resistivity times λ is 14.2 × 10⁻¹⁶ Ω m² in the ab plane and 18.2 along c, with a harmonic mean of 15.3.", "The remaining notes are on the crystal's structure and ground state.", "Learned potentials relaxed some other structures of this formula and put them higher, and DFT didn't calculate them, so one may still be lower."]}, "run_times": {"this_property": ["Our DFT code, r²SCAN single point with band energies, 3 runs (3 atoms, 10×10×10 k-mesh): from 5 s (bands at 96 k-points) to 10 s (bands at 320 k-points) on 4 vCPUs (AMD EPYC), summing to 22 s.", "BoltzTraP2, band interpolation and Boltzmann transport, 2 runs (3 atoms, 3 bands): 6 s (96 irreducible k-points) and 7 s (270 irreducible k-points) on 4 vCPUs (AMD EPYC).", "Together these used 2.3 vCPU-minutes."]}}